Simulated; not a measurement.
{"material": "amorphous SiO₂/largely crystalline HfO₂ with an oxide layer of 50% Ca and 50% U", "family": "dipole layers between amorphous silica and largely crystalline hafnia", "design": {"dopant": "U", "codopant": "Ca", "share": 50}, "added_cations_1e14_per_cm2": {"Ca": 3.63, "U": 3.63}, "method": "Learned potentials made this structure. NEP89 quenched the two films, and PET-MAD relaxed them, and then, with every mass set to 25 u, melted the middle of the stack at 5000 K, held it at 3200 K for 4.5 ps, cooled it to 1400 K in 9 ps and then to 100 K, and relaxed it. r²SCAN at 500 eV (PAW, Γ point, dipole correction) then relaxed it for up to 12 steps, towards 0.12 eV/Å. Atoms tagged 0 stayed where the potentials put them, and those tagged 2 moved as one body. The undoped stacks' and crystalline oxides' values were calculated beforehand in the DFT code, with the same PAW files. A threshold shift is the vacuum step of a blank, which is the same stack with a layer of HfO₂, less this stack's.", "check_against_measurements": "This method missed its check: for six elements, differences between mean shifts were 0.32 V off, where 0.25 was allowed and predicting no change gives 0.44. That supports a large change's direction, and not its size. The other quantities are unchecked. No measured shift was compared for Ca. No measured shift was compared for U.", "limits": "There is no silicon channel, gate metal or fixed charge, and the layer was put at the interface by hand. The potentials have no explicit long-range electrostatics. PET-MAD's energies favour large dipoles more than r²SCAN's do, so it probably exaggerates differences between layers. The slab's free faces can set its gap. The melt's height is fixed by an assumed volume for each oxide, which the added thickness mostly repeats.", "note": "This is one small glass. Its step scatters from glass to glass by 0.6 to 1.2 V, depending on the layer, so only the mean of many is a prediction. A state's shares are as the DFT code divides it among the atoms, and another division would give other shares.", "zero_of_the_shifts": "The blank only adds HfO₂ to HfO₂, which should shift nothing, yet its vacuum step lies 0.26 ± 0.05 V from that of the stack with no layer, for an unknown cause. So the zero of these shifts is unsure by about that much, and those from the blank were mostly more negative than the measured ones.", "threshold_shift_of_all_cells_V": {"mean": -0.321, "standard_error": 0.074, "cells": 124, "mean_from_the_stack_with_no_layer": -0.041}, "r2SCAN": {"vacuum_step_hafnia_less_silica_eV": -1.36, "slab_gap_eV": 1.842, "highest_filled_state_shares": {"Si": 0.03, "O": 0.94, "Hf": 0.0, "Ca": 0.02, "U": 0.0}, "lowest_empty_state_shares": {"Si": 0.0, "O": 0.1, "Hf": 0.0, "Ca": 0.0, "U": 0.89}, "threshold_shift_V": -0.058, "largest_force_left_eV_per_angstrom": 0.107, "dopants": {"Ca": {"effective_coordination_number": 4.24, "oxygen_bond_angstrom": 2.308, "share_of_its_oxygens_on_Si": 0.81, "share_of_its_oxygens_on_Hf": 0.25}, "U": {"effective_coordination_number": 4.93, "oxygen_bond_angstrom": 2.048, "share_of_its_oxygens_on_Si": 0.13, "share_of_its_oxygens_on_Hf": 0.83}}, "Si_O_Si_bridges": 41, "oxygens_on_one_Si": 14, "O_O_bonds": 0}, "structure_from_the_learned_potentials": {"cell_angstrom": [10.5, 10.5, 30.0], "elements": "Si O O Si Si Si Si O O Si Si O Si O O O O O O Si O O Si O O O O Si O Si O Si O O O O O O Si O O O Si O Si O Si Si O Si O Si Si O O Si O O O O O O O Si O Si O O O O O O O O O Hf Hf Hf O O O Hf O Hf O Hf O Hf Hf Hf O O O Hf O O Hf Hf O O Hf Hf O O O Hf O O Hf O O Hf O O O O O Hf Hf O O Hf O O Hf O O Hf Hf O O O O O O O O O O O Hf O O O O O O Ca O Ca O O O U O U O O O U Ca O Ca O O O U O", "tags": "000110000011010101110110011001011111011101001111100011011110010010101010121212222212222122112112112121211122111211212122112212222111211211211122111111111111111111111111", "positions_angstrom": [[0.76, 0.581, 6.098], [4.452, 4.374, 8.264], [8.65, 3.185, 6.987], [4.848, 7.112, 11.786], [9.655, 4.025, 10.758], [4.683, 7.5, 6.797], [5.706, 1.906, 6.19], [0.191, 9.733, 6.805], [2.17, 0.05, 5.446], [8.631, 1.666, 6.398], [6.149, 9.766, 11.121], [5.192, 8.677, 11.852], [9.533, 9.768, 7.947], [10.022, 6.948, 18.846], [4.379, 6.017, 6.185], [7.24, 6.518, 16.147], [1.183, 1.844, 7.023], [0.817, 10.263, 11.828], [0.742, 4.442, 11.026], [6.943, 5.365, 10.54], [5.341, 3.475, 5.926], [5.497, 10.103, 9.653], [4.565, 3.556, 9.688], [3.704, 10.429, 7.7], [3.813, 7.754, 8.153], [7.542, 0.012, 14.283], [8.422, 5.108, 11.241], [9.352, 4.511, 7.591], [2.787, 3.875, 6.287], [6.136, 0.631, 13.751], [4.206, 8.718, 5.807], [4.122, 5.845, 14.412], [10.267, 9.891, 9.417], [7.396, 7.064, 18.66], [6.077, 4.046, 10.184], [6.218, 6.226, 11.72], [7.197, 1.58, 5.648], [6.123, 0.572, 12.109], [1.984, 4.536, 9.973], [7.149, 6.546, 9.4], [8.646, 0.603, 7.64], [4.024, 6.863, 10.463], [1.56, 3.396, 7.235], [2.054, 3.38, 8.78], [2.903, 7.348, 9.429], [6.605, 3.6, 16.133], [1.004, 10.442, 13.498], [0.961, 8.407, 15.602], [2.065, 8.642, 9.932], [7.62, 7.162, 7.946], [9.89, 1.242, 5.405], [4.726, 0.668, 8.731], [5.423, 3.206, 15.076], [8.262, 8.905, 16.343], [8.622, 8.436, 7.943], [0.632, 9.102, 10.613], [7.676, 9.323, 11.057], [4.276, 1.935, 9.725], [3.962, 6.644, 13.03], [9.582, 4.357, 9.187], [0.354, 4.46, 6.956], [10.365, 7.875, 11.216], [4.675, 0.869, 5.471], [4.265, 4.461, 6.64], [4.471, 7.21, 18.751], [3.661, 10.243, 6.075], [1.978, 6.014, 9.25], [8.454, 5.859, 7.362], [5.092, 2.961, 18.856], [5.608, 1.663, 7.808], [3.429, 4.207, 10.678], [6.298, 7.531, 7.059], [2.768, 5.419, 15.16], [6.527, 1.528, 24.593], [4.843, 8.502, 20.934], [5.088, 1.527, 23.067], [3.846, 3.304, 20.463], [10.344, 5.022, 23.063], [6.201, 10.276, 22.78], [8.971, 5.021, 24.531], [3.675, 6.782, 22.588], [10.339, 1.526, 23.064], [10.071, 1.435, 20.821], [5.086, 8.528, 23.073], [3.673, 10.28, 22.585], [7.674, 10.275, 24.165], [8.933, 3.267, 22.58], [0.902, 8.549, 19.456], [7.677, 6.775, 24.165], [7.677, 3.272, 24.163], [2.339, 8.097, 16.408], [7.74, 2.988, 18.571], [3.715, 8.532, 24.545], [3.178, 6.384, 17.099], [7.508, 8.45, 20.763], [8.927, 6.777, 22.58], [9.019, 0.215, 15.829], [3.442, 10.406, 20.44], [1.275, 8.527, 24.592], [10.087, 5.138, 20.904], [2.424, 6.777, 24.17], [8.766, 3.244, 20.38], [6.21, 3.275, 22.772], [7.549, 1.512, 20.535], [4.645, 6.943, 15.508], [0.812, 5.15, 19.113], [0.96, 3.274, 22.772], [6.532, 5.023, 24.593], [8.664, 10.231, 20.514], [10.017, 10.046, 19.007], [10.005, 0.417, 14.004], [2.426, 3.275, 24.166], [1.854, 4.841, 17.434], [2.029, 6.906, 18.913], [0.953, 6.777, 22.779], [7.378, 10.077, 18.897], [0.951, 10.278, 22.779], [8.583, 6.718, 20.454], [2.422, 10.278, 24.169], [8.967, 8.527, 24.535], [4.144, 2.505, 15.731], [6.008, 8.534, 19.24], [3.717, 1.527, 24.541], [3.682, 3.273, 22.584], [3.51, 6.767, 20.47], [6.202, 6.778, 22.782], [1.28, 5.024, 24.592], [10.338, 8.528, 23.065], [5.093, 5.024, 23.068], [2.392, 4.81, 20.274], [6.104, 2.21, 14.0], [10.071, 8.477, 20.985], [8.923, 10.278, 22.578], [4.786, 5.098, 20.954], [4.966, 5.152, 17.489], [6.527, 8.526, 24.595], [2.394, 1.77, 20.101], [4.773, 1.501, 21.005], [1.274, 1.53, 24.594], [9.844, 1.515, 17.14], [8.955, 7.132, 16.993], [9.294, 2.606, 11.289], [3.72, 5.026, 24.537], [8.967, 1.522, 24.538], [1.284, 8.913, 14.082], [7.114, 0.986, 16.825], [5.636, 8.9, 17.012], [8.465, 7.429, 11.994], [2.061, 0.977, 14.094], [3.301, 0.308, 15.829], [0.248, 9.657, 16.358], [5.082, 4.566, 14.229], [8.783, 5.068, 17.497], [6.846, 4.921, 17.706], [7.024, 7.812, 13.789], [0.736, 1.363, 18.631], [4.821, 10.327, 18.976], [7.626, 4.959, 20.22], [10.405, 3.331, 19.072], [6.296, 8.423, 15.35], [8.873, 0.638, 11.952], [2.341, 8.553, 20.845], [2.064, 3.326, 15.62], [5.052, 10.181, 14.503], [2.068, 10.091, 18.858], [10.466, 7.116, 15.705], [6.38, 1.396, 18.596], [2.005, 1.749, 17.244]]}, "structure_after_r2SCAN": {"cell_angstrom": [10.5, 10.5, 30.0], "elements": "Si O O Si Si Si Si O O Si Si O Si O O O O O O Si O O Si O O O O Si O Si O Si O O O O O O Si O O O Si O Si O Si Si O Si O Si Si O O Si O O O O O O O Si O Si O O O O O O O O O Hf Hf Hf O O O Hf O Hf O Hf O Hf Hf Hf O O O Hf O O Hf Hf O O Hf Hf O O O Hf O O Hf O O Hf O O O O O Hf Hf O O Hf O O Hf O O Hf Hf O O O O O O O O O O O Hf O O O O O O Ca O Ca O O O U O U O O O U Ca O Ca O O O U O", "tags": "000110000011010101110110011001011111011101001111100011011110010010101010121212222212222122112112112121211122111211212122112212222111211211211122111111111111111111111111", "positions_angstrom": [[0.76, 0.581, 6.098], [4.452, 4.374, 8.264], [8.65, 3.185, 6.987], [4.873, 7.152, 11.745], [9.659, 4.024, 10.756], [4.683, 7.5, 6.797], [5.706, 1.906, 6.19], [0.191, 9.733, 6.805], [2.17, 0.05, 5.446], [8.631, 1.666, 6.398], [6.189, 9.789, 11.078], [5.225, 8.713, 11.817], [9.533, 9.768, 7.947], [10.091, 7.078, 18.738], [4.379, 6.017, 6.185], [7.328, 6.624, 16.039], [1.183, 1.844, 7.023], [0.951, 10.373, 11.778], [0.748, 4.433, 11.028], [6.944, 5.366, 10.542], [5.341, 3.475, 5.926], [5.521, 10.102, 9.621], [4.567, 3.555, 9.686], [3.704, 10.429, 7.7], [3.813, 7.754, 8.153], [7.636, 0.176, 14.222], [8.424, 5.102, 11.239], [9.352, 4.511, 7.591], [2.787, 3.875, 6.287], [6.213, 0.745, 13.673], [4.206, 8.718, 5.807], [4.184, 5.948, 14.359], [10.289, 9.914, 9.408], [7.47, 7.17, 18.55], [6.08, 4.048, 10.185], [6.234, 6.247, 11.718], [7.197, 1.58, 5.648], [6.186, 0.611, 12.043], [1.991, 4.531, 9.972], [7.167, 6.555, 9.411], [8.646, 0.603, 7.64], [4.059, 6.864, 10.43], [1.56, 3.396, 7.235], [2.054, 3.38, 8.78], [2.911, 7.344, 9.423], [6.722, 3.718, 16.021], [1.13, 10.57, 13.442], [1.081, 8.532, 15.545], [2.089, 8.646, 9.923], [7.62, 7.162, 7.946], [9.89, 1.242, 5.405], [4.726, 0.668, 8.731], [5.507, 3.311, 14.993], [8.337, 9.027, 16.282], [8.622, 8.436, 7.943], [0.692, 9.174, 10.611], [7.706, 9.331, 10.997], [4.277, 1.931, 9.729], [3.961, 6.72, 12.98], [9.582, 4.357, 9.187], [0.354, 4.46, 6.956], [10.387, 8.018, 11.303], [4.675, 0.869, 5.471], [4.265, 4.461, 6.64], [4.555, 7.268, 18.674], [3.661, 10.243, 6.075], [1.974, 6.018, 9.267], [8.454, 5.859, 7.362], [5.149, 3.112, 18.764], [5.608, 1.663, 7.808], [3.432, 4.205, 10.678], [6.298, 7.531, 7.059], [2.843, 5.528, 15.125], [6.565, 1.643, 24.494], [4.884, 8.634, 20.821], [5.127, 1.642, 22.969], [3.885, 3.424, 20.374], [10.382, 5.138, 22.964], [6.239, 10.391, 22.682], [9.01, 5.136, 24.433], [3.713, 6.898, 22.489], [10.377, 1.642, 22.966], [10.123, 1.553, 20.726], [5.125, 8.643, 22.974], [3.711, 10.395, 22.486], [7.712, 10.39, 24.066], [8.972, 3.382, 22.481], [0.97, 8.668, 19.356], [7.715, 6.89, 24.067], [7.716, 3.387, 24.064], [2.442, 8.215, 16.374], [7.806, 3.107, 18.472], [3.754, 8.647, 24.446], [3.261, 6.48, 17.034], [7.551, 8.56, 20.661], [8.965, 6.892, 22.482], [9.118, 0.33, 15.756], [3.505, 10.509, 20.343], [1.313, 8.642, 24.494], [10.137, 5.255, 20.792], [2.462, 6.892, 24.071], [8.836, 3.381, 20.29], [6.248, 3.39, 22.673], [7.606, 1.643, 20.443], [4.729, 7.064, 15.424], [0.868, 5.267, 19.003], [0.999, 3.39, 22.674], [6.571, 5.138, 24.494], [8.722, 10.338, 20.426], [10.079, 10.193, 18.913], [10.111, 0.473, 13.943], [2.464, 3.39, 24.068], [1.937, 4.928, 17.364], [2.095, 7.012, 18.836], [0.992, 6.892, 22.68], [7.418, 10.203, 18.832], [0.99, 10.393, 22.68], [8.642, 6.842, 20.355], [2.46, 10.393, 24.07], [9.006, 8.642, 24.437], [4.254, 2.604, 15.686], [6.065, 8.632, 19.136], [3.755, 1.642, 24.443], [3.72, 3.388, 22.485], [3.56, 6.867, 20.385], [6.24, 6.893, 22.683], [1.319, 5.139, 24.494], [10.376, 8.643, 22.966], [5.131, 5.139, 22.97], [2.436, 4.916, 20.184], [6.141, 2.327, 13.881], [10.115, 8.6, 20.873], [8.962, 10.393, 22.48], [4.828, 5.209, 20.856], [5.051, 5.254, 17.302], [6.566, 8.641, 24.497], [2.446, 1.885, 20.017], [4.841, 1.609, 20.881], [1.313, 1.645, 24.495], [9.95, 1.669, 17.014], [9.046, 7.238, 16.894], [9.301, 2.608, 11.291], [3.759, 5.141, 24.439], [9.005, 1.637, 24.439], [1.469, 9.063, 14.052], [7.187, 1.114, 16.793], [5.697, 8.992, 16.944], [8.476, 7.432, 11.917], [2.141, 1.142, 14.061], [3.394, 0.408, 15.782], [0.34, 9.766, 16.304], [5.139, 4.671, 14.162], [8.87, 5.189, 17.415], [6.922, 5.016, 17.612], [7.112, 7.966, 13.714], [0.803, 1.474, 18.552], [4.871, 10.441, 18.857], [7.678, 5.077, 20.136], [10.476, 3.437, 18.985], [6.38, 8.534, 15.287], [8.949, 0.61, 11.904], [2.379, 8.67, 20.752], [2.151, 3.405, 15.49], [5.146, 10.294, 14.448], [2.14, 10.214, 18.765], [10.569, 7.251, 15.623], [6.42, 1.52, 18.559], [2.078, 1.873, 17.172]]}, "run_times": ["melt and quench of 2 cells with the learned potential PET-MAD, 64 runs (168 atoms): 3,967 to 7,503 s each on 4 vCPUs (AMD EPYC).", "r²SCAN relaxation, 128 runs (168 atoms): 435 to 2,648 s each on 16 vCPUs (AMD EPYC, Intel Xeon).", "HSE06 single point, 4 runs (168 atoms): 721 to 2,052 s each on 16 vCPUs (AMD EPYC, Intel Xeon)."]}